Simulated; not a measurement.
{"material": "amorphous Hf₈₀Ti₂₀ oxide", "nominal_atomic_percent": {"Hf": 26.67, "O": 66.67, "Ti": 6.67}, "how_its_cells_were_made": "The learned potential PET-MAD-S 1.6 cooled 6 melts of about 102 atoms (starting temperature 4200 to 4500 K) at 93 to 98 K/ps, with its pressure corrected to DFT's, to 45% of their starting temperature, and then to 300 K in a few ps. VASP, in r²SCAN+rVV10 without spin, then relaxed each glass's atoms and volume at 0 K. Springs kept the hot anions from pairing. So fast a quench leaves more disorder than a real glass has, and the composition may really crystallise or unmix.", "cell": "Number 6 of 6. One cell's values scatter about the glass's.", "atoms_in_the_cell": {"Hf": 27, "O": 68, "Ti": 7}, "structure": {"method": "A learned potential's quench, last relaxed in r²SCAN+rVV10 by our DFT code.", "cubic_cell_side_angstrom": 10.669, "positions_angstrom": {"Hf": [[4.77, 10.52, 8.55], [6.16, 10.36, 2.29], [7.79, 8.23, 4.63], [2.56, 1.21, 5.71], [0.15, 6.39, 7.2], [2.46, 8.56, 4.89], [5.1, 2.64, 0.54], [3.34, 5.49, 9.12], [8.41, 7.99, 1.26], [3.53, 3.03, 3.45], [7.92, 2.57, 4.0], [7.77, 8.41, 8.34], [5.92, 5.73, 3.41], [6.85, 5.47, 9.57], [9.58, 3.41, 8.53], [10.44, 9.75, 6.89], [2.8, 5.64, 1.88], [2.64, 2.37, 9.11], [0.17, 2.72, 2.71], [2.48, 0.33, 1.84], [10.06, 10.34, 3.48], [4.63, 8.09, 0.61], [1.7, 8.52, 9.65], [10.63, 5.54, 0.08], [3.1, 5.0, 5.98], [0.03, 5.86, 3.89], [0.03, 0.68, 10.36]], "O": [[1.45, 9.59, 3.22], [4.29, 4.14, 1.86], [4.62, 6.73, 2.2], [0.58, 2.25, 8.88], [8.77, 4.65, 10.01], [5.99, 9.51, 4.15], [6.8, 6.62, 7.82], [3.79, 7.15, 5.39], [6.51, 6.45, 5.23], [4.4, 1.85, 4.89], [8.63, 10.34, 7.83], [7.3, 7.21, 2.91], [4.46, 5.76, 7.36], [9.37, 6.83, 4.95], [9.74, 1.54, 4.1], [10.43, 3.74, 1.01], [1.35, 9.67, 0.67], [1.82, 4.16, 2.97], [7.85, 7.21, 10.05], [7.15, 4.31, 2.82], [2.61, 4.08, 7.83], [4.07, 1.63, 2.0], [3.56, 10.2, 5.08], [4.99, 6.39, 10.06], [3.63, 9.17, 9.77], [4.35, 4.72, 4.39], [7.1, 4.15, 8.08], [7.11, 3.83, 5.37], [0.22, 5.06, 8.75], [4.23, 1.23, 9.94], [10.05, 8.27, 2.57], [3.06, 1.04, 7.65], [0.02, 0.8, 1.79], [8.96, 9.89, 10.63], [6.69, 1.47, 8.78], [0.7, 6.13, 1.93], [1.21, 5.67, 5.59], [8.93, 5.93, 1.44], [8.65, 2.48, 2.07], [0.7, 10.06, 8.78], [7.44, 1.01, 5.35], [0.1, 7.6, 10.67], [1.07, 8.26, 6.29], [1.94, 1.59, 3.4], [9.33, 9.47, 5.18], [6.34, 1.43, 3.33], [6.46, 9.65, 9.29], [9.02, 1.78, 9.92], [6.97, 8.59, 6.46], [9.68, 7.92, 7.8], [8.18, 9.79, 2.76], [2.04, 7.18, 3.4], [6.48, 8.75, 1.05], [2.08, 5.07, 0.05], [1.88, 1.53, 0.24], [1.93, 6.9, 8.44], [0.86, 0.2, 5.69], [4.12, 3.69, 9.8], [2.63, 7.47, 0.74], [6.64, 3.97, 0.33], [9.82, 4.12, 3.81], [5.67, 0.42, 6.85], [6.54, 1.02, 0.74], [9.28, 5.0, 6.93], [8.98, 2.26, 7.04], [4.16, 9.72, 1.85], [2.42, 3.2, 5.37], [4.49, 8.73, 7.45]], "Ti": [[7.64, 0.48, 10.07], [5.25, 7.4, 6.62], [1.07, 8.1, 1.88], [8.33, 4.09, 1.28], [7.49, 5.08, 6.55], [5.61, 0.46, 5.04], [7.62, 1.12, 7.19]]}}, "density": {"method": "The volume that VASP's r²SCAN+rVV10 gave after the learned potential's quench.", "known_error": "It was 4% from the measured density (root mean square) in 45 oxide glasses and dense films.", "g_per_cm3": 8.54}, "thermal_conductivity": {"method": "Calculated by the harmonic theory of Allen and Feldman, in r²SCAN+rVV10 without spin, by our plane-wave PAW DFT code. That relaxed the cell's atoms again at its volume, to 0.003 eV/Å, and found its force constants by perturbation theory, at 500 eV and Γ. They were interpolated to 4×4×4 wavevectors, with the long-ranged forces of the Born charges. A mode's diffusivity sums its couplings to the others by the heat flux, and we gave that sum's delta function a Gaussian's standard deviation of 1.2 meV, which is four spacings of the lower half of the modes. The modes have Bose–Einstein statistics, and the structure is frozen at every temperature. Anharmonicity, the long free paths of sound waves, any electrons' heat and a film's interfaces are left out.", "known_error": "It usually reads low, and it failed its check on films. For about 55 bulk oxide glasses at room temperature, it gave a median 0.8 of the measured value, and 0.65 to 1.1 for eight in ten. About a quarter of those were measured as diffusivities, which we multiplied by our own heat capacities. For 19 oxide and nitride films the median was 0.8 too, but that range was 0.5 to 1.6, and it predicted the changes between one laboratory's films no better than assuming none. In–Zn and In–Ga–Zn oxides read 0.45 to 0.75, and no oxide of Hf or Zr could be checked. Other temperatures are nearly unchecked, and the cold values can be much lower still, as Si₃N₄'s was at 100 K.", "cautions": ["Some of these results are doubtful; see the notes after them."], "at_300_k_w_per_m_k": 0.878, "along_x_y_and_z_at_300_k_w_per_m_k": [0.861, 0.892, 0.882], "by_temperature_w_per_m_k": {"100 K": 0.427, "150 K": 0.59, "200 K": 0.716, "250 K": 0.81, "300 K": 0.878, "400 K": 0.964, "500 K": 1.01, "600 K": 1.04}, "notes_on_the_results": {"cautions": ["In this cell, some interpolated modes away from Γ are imaginary, and are left out."]}}, "dielectric_response": {"method": "Perturbation theory in r²SCAN+rVV10 by our DFT code, on a shifted 2×2×2 mesh, with the ions' part from the harmonic modes at Γ. One soft mode can dominate that part in a cell.", "known_error": "These weren't themselves checked against measurements. In 356 oxide cells both constants were a median 2% above those of a method in VASP, whose static constant erred by about 25% against measured oxides. That one was 1.6 to 1.8 times too high for five of nine films with much La or Zr, and only 0.4 to 0.6 of the four highest measured constants, those of Nb₂O₅, SrTa₂O₆, LaLuO₃ and a bismuth borate.", "electronic_dielectric_constant": 4.62, "static_dielectric_constant": 21.7, "mean_born_charges_e": {"Hf": 5.12, "O": -2.5, "Ti": 4.55}}, "run_times": ["r²SCAN+rVV10 relaxation, perturbation theory with a field and Allen–Feldman sums in our DFT code (102 atoms): 819 s on 16 vCPUs (AMD EPYC)."]}